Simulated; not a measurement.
{"formula": "Pd8GeBi2", "space_group": "C2/m", "property": "Bader charges", "method": {"name": "r²SCAN, with Bader's analysis of the density", "program": "our DFT code", "known_error": "In our tests on over 100 crystals, our DFT code's and VASP's mean charges of an element differed by 0.01 e in the median, and by about 0.3 e at most, in perchlorates, where our DFT code's match a calculation with all the electrons."}, "notes": ["Sites are numbered by element in the order of the structure's list, and are given only where an element's atoms differ by 0.05 e or more.", "A Bader charge is not an oxidation state: in a salt it's usually smaller, and in an alloy it also counts how the atoms share the space.", "Our own script averages the atoms' charges, and gives any maximum of the density on a bond between two like atoms of a non-metal or metalloid to those atoms.", "Electrons between the atoms, as in an electride, count as an atom's unless the density has a maximum there.", "The values leave out spin–orbit coupling."], "values": {"mean_charges_e": {"Pd": -0.21, "Ge": 0.55, "Bi": 0.57}, "charges_of_unlike_sites_e": {"Pd1": -0.19, "Pd2": -0.27, "Pd3": -0.21, "Pd4": -0.17}, "mean_basin_volumes_Å3": {"Pd": 16.8, "Ge": 12.7, "Bi": 20.0}}, "structure": {"cell": {"a": 14.88, "b": 4.349, "c": 5.992, "beta": 105.01}, "sites": [["Pd", "4i", 0.0833, 0, 0.4216], ["Pd", "4i", 0.155, 0, 0.9223], ["Pd", "4i", 0.3326, 0, 0.7878], ["Pd", "4i", 0.4772, 0, 0.2222], ["Ge", "2a", 0, 0, 0], ["Bi", "4i", 0.3067, 0, 0.3255]], "relaxed_in": "r²SCAN", "starting_structure": "a calculated one from the Alexandria database"}, "ground_state": {"method": "r²SCAN", "program": "our DFT code", "energy_above_hull_meV_per_atom": 40, "magnetic_order": "none"}, "run_times": {"this_property": ["Our DFT code, r²SCAN single point with Bader charges (11 atoms, 512 k-points): 23 s on 16 vCPUs (AMD EPYC)."]}}